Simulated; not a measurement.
{"formula": "Zn3In2F8", "space_group": "C2/m", "property": "orbital make-up of the electronic states", "method": {"name": "r²SCAN+rVV10, with Löwdin's projections of the states", "program": "our DFT code", "known_error": "In our tests on 61 crystals, our DFT code and VASP agreed within 0.05 eV on a centre and 1 point on a share nine times in ten, but another choice of orbitals often changes a share by 10 to 60% of itself, and typically moves a centre by 0.1 eV, or by 0.3 for an early metal's d and 0.7 for a metal's p."}, "notes": ["Our DFT code projects the states on free atoms' orbitals, made orthogonal by Löwdin's method, and our own script averages over energy, so counts and shares are approximate.", "A shell's centre is the mean energy of the middle 80% of its filled states, over all its element's atoms, and its marks are the means around their 10% and 90% points. Its count includes its share of the bonds, so a formally empty shell has one too.", "What a shell has below the lowest energy that is counted, as in the 2s bands of N, O and F, is left out, so its count can be short.", "In our tests against measurement (in arXiv:1505.05245 and arXiv:2007.11150), r²SCAN put the d states of Zn and Cd 1.6 to 3.2 eV too high.", "Energies are from the valence-band top, and states are counted down to −12 eV, or −17 for Zn 3d and In 5s. A shell may have gaps between its marks, so its centre is a mean and needn't be a level. Weight in a distant band can pull a mark far out, and the centre too.", "The shares of the highest filled and the lowest empty state are means over any states that are degenerate with them. Those within 0.3 eV can differ, since a flatter band nearby can outweigh that state.", "The rest of the states lies in shells that aren't named, such as most elements' outer s, or in no orbital, as between the atoms. At the lowest empty state it is so large that the named shells are a poor description. Most metals' empty p shells aren't projected on, so their neighbours' counts and shares take in part of that weight.", "These states are calculated without spin–orbit coupling, which would split In 5p.", "The remaining notes are on the crystal's structure and ground state.", "The gap of a halide in r²SCAN+rVV10 is typically 25 to 35% too narrow, by our tests."], "structure": {"cell": {"a": 14.21, "b": 6.067, "c": 5.247, "beta": 108.76}, "sites": [["Zn", "2a", 0, 0, 0], ["Zn", "4h", 0, 0.257, 0.5], ["In", "4i", 0.3077, 0, 0.8385], ["F", "4i", 0.0761, 0, 0.399], ["F", "4i", 0.4137, 0, 0.5643], ["F", "8j", 0.0788, 0.2413, 0.8953]], "relaxed_in": "r²SCAN+rVV10", "starting_structure": "a calculated one from the Alexandria database"}, "values": {"filled_shells": {"Zn 3d": {"electrons_per_atom": 10.0, "centre_eV": -5.19, "lower_mark_eV": -6.8, "upper_mark_eV": -3.0}, "In 5s": {"electrons_per_atom": 1.8, "centre_eV": -1.48, "lower_mark_eV": -6.0, "upper_mark_eV": -0.2}, "In 5p": {"electrons_per_atom": 0.5, "centre_eV": -3.22, "lower_mark_eV": -6.8, "upper_mark_eV": -0.5}, "F 2p": {"electrons_per_atom": 5.7, "centre_eV": -4.99, "lower_mark_eV": -7.0, "upper_mark_eV": -3.0}}, "shares_within_0.3_eV_of_the_valence_band_top_percent": {"In 5s": 75, "F 2p": 15, "In 5p": 6, "Zn 3d": 1, "the rest": 3}, "shares_within_0.3_eV_of_the_conduction_band_bottom_percent": {"In 5p": 74, "F 2p": 7, "In 5s": 1, "the rest": 18}, "shares_of_the_highest_filled_state_percent": {"In 5s": 80, "F 2p": 14, "In 5p": 3, "Zn 3d": 1, "the rest": 2}, "shares_of_the_lowest_empty_state_percent": {"In 5p": 51, "F 2p": 6, "the rest": 43}}, "ground_state": {"method": "r²SCAN+rVV10", "program": "our DFT code", "energy_above_hull_meV_per_atom": 62, "magnetic_order": "none"}, "run_times": {"this_property": ["Our DFT code, r²SCAN+rVV10 single point with density of states (13 atoms, 5×5×5 k-mesh, 1,100-point k-mesh for the density of states): 33 s on 16 vCPUs (AMD EPYC)."]}}